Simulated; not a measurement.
{"formula": "Bi2TeS2", "space_group": "R3m", "property": "Pockels effect", "method": {"name": "r²SCAN perturbation theory for χ⁽²⁾, the Raman tensors and the Born charges, and r²SCAN+rVV10 finite displacements for the vibrations at Γ, in a clamped cell at 0 K and at low optical frequency", "program": "The DFT code, with our own scripts for combining those by Veithen, Gonze and Ghosez's formula", "known_error": "In our tests on three crystals whose gaps in r²SCAN are under 1.5 eV, CdSe's r was 0.9 times the measured one, GaAs's 1.4 times, and CuCl's had the wrong sign."}, "notes": ["r is in Voigt's notation, with x along a and z along c. Symmetry gives the entries that aren't listed, and all change sign in the inverted crystal.", "Each largest value is over all polarisations of the light and directions of the field. The field's sense, which isn't given, is the one that makes r positive, and its parts' signs follow that.", "A field E changes the refractive index n by −n³rE/2.", "If spin–orbit coupling, which this response leaves out, makes the real gap narrower than r²SCAN's is without it, the electrons' response is probably larger, and if it closes or inverts the gap these values don't hold.", "Where a cation has a lone pair, as Pb, Bi and Sn can, r²SCAN can greatly overstate the polar distortion, as it did in PbTiO₃ and Sn₂P₂S₆.", "The tests that give the known error had no compound of Bi.", "The remaining notes are on the crystal's structure and ground state.", "The ground state's two gaps alone don't show whether spin–orbit coupling has inverted the bands.", "Without spin–orbit coupling, the gap in r²SCAN+rVV10 of a compound of Pb, Bi or Po can be far wider than the real one, as it is in PbTe and Bi₂Te₃.", "With spin–orbit coupling a gap in r²SCAN+rVV10 is usually too narrow, unless the bands are inverted, so it needn't be nearer the real one than the gap without."], "values": {"largest_r_pm_per_V": 8.78, "largest_n3r_pm_per_V": 334, "largest_n3r_over_the_permittivity_along_the_field_pm_per_V": 20.5, "of_the_largest_r": {"light_polarised": "along c", "field": "along c", "electrons_part_pm_per_V": 2.64, "ions_part_pm_per_V": 6.14, "clamped_permittivity_along_the_field": 14.3, "vibrations_that_give_most": [{"frequency_cm-1": 211, "part_pm_per_V": 4.03, "kinetic_energy": "85% on S and 15% on Bi"}, {"frequency_cm-1": 72, "part_pm_per_V": 3.06, "kinetic_energy": "72% on Bi and 20% on Te"}]}, "of_the_largest_n3r": {"light_polarised": "at θ = 51° from z and φ = −30° from x", "field": "at θ = 52° from z and φ = −30° from x", "refractive_index": 3.7, "r_pm_per_V": 6.58, "electrons_part_pm_per_V": 5.76, "ions_part_pm_per_V": 0.82, "vibrations_that_give_most": [{"frequency_cm-1": 91, "part_pm_per_V": -5.84, "kinetic_energy": "39% on S, 34% on Bi and 27% on Te"}, {"frequency_cm-1": 135, "part_pm_per_V": 3.82, "kinetic_energy": "50% on S, 38% on Te and 12% on Bi"}]}, "r_pm_per_V": {"r33": -8.78, "r51": -4.45, "r22": -1.39, "r13": -0.97}, "electrons_parts_pm_per_V": {"r33": -2.64, "r51": -3.23, "r22": -4.0, "r13": -1.94}, "ions_parts_pm_per_V": {"r33": -6.14, "r51": -1.22, "r22": 2.61, "r13": 0.97}, "refractive_indices_for_light_polarised": {"across c": 4.16, "along c": 3.221}}, "structure": {"cell": {"a": 4.135, "c": 29.173}, "sites": [["Bi", "3a", 0, 0, 0], ["Bi", "3a", 0, 0, 0.2097], ["Te", "3a", 0, 0, 0.3957], ["S", "3a", 0, 0, 0.6035], ["S", "3a", 0, 0, 0.829]], "relaxed_in": "r²SCAN+rVV10", "starting_structure": "a calculated one, made by putting other elements into a structure from the Materials Project or the Crystallography Open Database and relaxing it with the learned potential PET-OMat"}, "ground_state": {"method": "r²SCAN+rVV10", "program": "dft", "energy_above_hull_meV_per_atom": 21, "magnetic_order": "none"}, "notes_on_the_results": {"notes": ["The electrons' response keeps r²SCAN's own gap, which is about 1.0 eV on its k-mesh, though a mesh can miss the band edges. The cell is clamped, as above its acoustic resonances, so the part that a piezoelectric strain adds is left out.", "The ratio of n³r to the clamped permittivity along the field is largest for about the same light and field as r."]}, "run_times": {"this_property": ["r²SCAN DFPT Raman tensors and χ⁽²⁾ with their ground state (5 atoms, 6×6×6 k-mesh, 15×15×15 k-mesh for the density and further k-points of its own for the field's response): 11 min on 16 vCPUs (Intel Xeon).", "r²SCAN+rVV10 finite-difference Γ-point phonons with their ground state (5 atoms, 200 k-points): 25 s on 16 vCPUs (AMD EPYC).", "r²SCAN DFPT permittivity and Born charges with their ground state (5 atoms, 200 k-points, 675-point k-mesh for the density and further k-points of its own for the field's response): 26 s on 16 vCPUs (AMD EPYC).", "Together these used 3.1 vCPU-hours."]}}